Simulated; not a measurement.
{"formula": "TlPb2Cl6", "space_group": "P4_2/mnm", "property": "relaxed structure and formation energy", "method": {"name": "r²SCAN+rVV10", "program": "dft"}, "notes": ["A learned potential took the relaxation's first steps, and DFT finished it. No distortion of lower symmetry was looked for, except any that an order of spins or orbitals brings, so the crystal may be unstable against one.", "The values with spin–orbit coupling rest on a further run, with no atom moved and the spins started along c. All the others leave it out. In our tests on four compounds of Pb, formation energies lay 0.12 eV per atom below measured enthalpies on average without the coupling, and 0.03 below with it.", "The hull is built from a list of measured and predicted phases of these elements, in the same method. Most of those were relaxed by a learned potential and then loosely by DFT, which in a few left the potential's cell as it was.", "Without spin–orbit coupling, which lowers free atoms of Tl, Pb, Bi and Po, the cohesive energy is too high.", "A label such as Cl1 counts that element's sites, in the structure's order.", "The formation energy is relative to hcp Tl, fcc Pb and Cl₂ molecules.", "Our list of phases has no other structure of this formula, so none was compared.", "Without a U, r²SCAN+rVV10 can turn an insulating oxide or halide with moments into a metal.", "r²SCAN+rVV10 can give a metal moments that are too large, or that the real one lacks, and can choose the wrong order."], "caution": "Some of these results are doubtful; see the notes after them.", "values": {"formation_energy_eV_per_atom": -1.202, "energy_above_hull_meV_per_atom": 126, "cohesive_energy_eV_per_atom": 3.03, "band_gap_eV": 0.0, "states_at_fermi_level_per_eV_per_atom": 0.23, "unenhanced_sommerfeld_coefficient_mJ_per_K2_per_mol_of_atoms": 0.55, "density_g_per_cm3": 4.78, "volume_Å3_per_atom": 32.11, "magnetic_order": "antiferromagnetic", "kind_of_order_is_decided_in_this_method": false, "net_moment_μB_per_formula_unit": 0.0, "formation_energy_with_spin_orbit_eV_per_atom": -1.116, "band_gap_with_spin_orbit_eV": 0.0, "states_at_fermi_level_with_spin_orbit_per_eV_per_atom": 0.25, "dimensions_of_bonding": 3, "is_polar": false, "nearest_neighbours_Å": {"Tl–Cl": 2.81, "Pb–Cl": 2.84}, "neighbours": {"Tl": "6 Cl (2 at 2.81 and 4 at 2.83 Å) [TlCl₆ octahedron, angles 84 to 96°]", "Pb": "6 Cl (2 at 2.84, 2 at 2.88 and 2 at 2.90 Å) [PbCl₆ octahedron, angles 81 to 98°]", "Cl1": "1 Tl at 2.81 Å and 2 Pb at 2.88 Å", "Cl2": "1 Tl at 2.83 Å and 2 Pb at 2.84 and 2.90 Å"}, "lowest_mixture_of_other_formulas": [{"formula": "PbCl2", "space_group": "Pnma", "share_of_atoms": 0.667, "formation_energy_eV_per_atom": -1.464, "structure_is_from": "the Materials Project"}, {"formula": "Tl2Cl3", "space_group": "Pnma", "share_of_atoms": 0.185, "formation_energy_eV_per_atom": -1.147, "structure_is_from": "the Materials Project"}, {"formula": "TlCl3", "space_group": "C2/m", "share_of_atoms": 0.148, "formation_energy_eV_per_atom": -0.939, "structure_is_from": "the Materials Project"}], "energy_above_that_mixture_meV_per_atom": 126}, "structure": {"cell": {"a": 6.687, "c": 12.924}, "sites": [["Tl", "2a", 0, 0, 0], ["Pb", "4e", 0, 0, 0.3333], ["Cl", "4f", 0.2973, 0.2973, 0], ["Cl", "8j", 0.3004, 0.3004, 0.3367]], "relaxed_in": "r²SCAN+rVV10", "before_relaxation": {"source": "a calculated one from the Alexandria database", "space_group": "P4_2/mnm", "cell": {"a": 6.786, "c": 13.175}, "sites": [["Tl", "2a", 0, 0, 0], ["Pb", "4e", 0, 0, 0.3334], ["Cl", "4f", 0.3004, 0.3004, 0], ["Cl", "8j", 0.3011, 0.3011, 0.3354]]}}, "notes_on_the_results": {"notes": ["The states at the Fermi level are averaged over about 0.1 eV. Its bands overlap so little that this average may be what gives it most of them, so they and the Sommerfeld coefficient are only rough.", "Through its 6 Cl, Tl shares edges with 2 Pb, and corners with 8 Pb. Through its 6 Cl, Pb shares edges with 1 Tl and 1 Pb, and corners with 4 Tl and 4 Pb (Pb–Cl–Pb 130°).", "The magnetic order is undecided, since the lowest states are too close to rank with confidence.", "Any gap is under 0.05 eV, as the valence and conduction bands touch or nearly do.", "With spin–orbit coupling it has no gap, as the valence and conduction bands touch. Without it there is none, as they overlap by at least 0.02 eV."], "on_the_method": {"known_error": "On compounds with a large volume per atom in our tests, it missed measured formation enthalpies by 0.06 eV per atom and volumes by 1.7% on average. Its competing phases and elements may have used any of our builds. Put on one zero, their energies agreed within 0.13 meV per atom in nine of ten, but about one magnetic run in fifty ended in another state."}}, "run_times": {"relaxation_and_ground_state": ["The learned potential PET-MAD, first guess at the structure, which DFT may not use (18 atoms): 10 s on 4 vCPUs (Intel Xeon).", "r²SCAN+rVV10 single point, 6 runs (18 atoms): from 12 s (36 k-points, light settings) to 33 s (36 k-points, spin-polarised, light settings) on 4 vCPUs (Intel Xeon), summing to 2.1 min.", "r²SCAN+rVV10 single point, 6 runs: from 20 s (18 atoms, 36 k-points, spin-polarised, light settings) to 74 s (36 atoms, 96 k-points, spin-polarised) on 16 vCPUs (Intel Xeon), summing to 3.4 min.", "r²SCAN+rVV10 relaxation (18 atoms, 64 k-points, 5 steps): 54 s on 16 vCPUs (Intel Xeon).", "r²SCAN+rVV10 single point (36 atoms, 36 k-points, spin-polarised): 4.5 min on 16 vCPUs (Intel Xeon).", "r²SCAN+rVV10 single point (36 atoms, 96 k-points, spin-polarised): 5.2 min on 32 vCPUs (Intel Xeon).", "r²SCAN+rVV10 single point with band energies, 3 runs (36 atoms, 96 k-points, spin-polarised): from 2.4 min (bands at 105 k-points) to 4.2 min (bands at 101 k-points) on 16 vCPUs (Intel Xeon), summing to 9.9 min.", "r²SCAN+rVV10 single point with density of states (36 atoms, 3×3×3 k-mesh, 6×6×6 k-mesh for the density of states, spin-polarised): 2.2 min on 16 vCPUs (Intel Xeon).", "r²SCAN+rVV10+SOC single point with density of states (36 atoms, 3×3×3 k-mesh, 6×6×6 k-mesh for the density of states): 73 min on 16 vCPUs (Intel Xeon).", "r²SCAN+rVV10+SOC single point with band energies (36 atoms, 3×3×3 k-mesh, bands at 14 k-points): 68 s on 16 vCPUs (AMD EPYC).", "Together these used 28 vCPU-hours."]}}